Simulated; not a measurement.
{"formula": "CsKPbBr4", "space_group": "I4mm", "property": "spin–orbit splittings at the band edges", "method": {"name": "r²SCAN with spin–orbit coupling", "program": "dft", "known_error": "In our tests on 11 semiconductors with no atom heavier than tellurium, r²SCAN's split-off energies were typically 5% under the measured ones (in Carrier and Wei, arXiv:cond-mat/0403409), while its gaps are usually too narrow, and its spin splittings have had only one test against measurement (Sakano et al., arXiv:1205.3005)."}, "notes": ["The bands, and so the gap, were made self-consistent with spin–orbit coupling, with no atom moved.", "Coordinates of k are in the reciprocal axes of the conventional cell.", "The remaining notes are on the crystal's structure and ground state.", "Without spin–orbit coupling, the gap in r²SCAN+rVV10 of a halide of Tl or Pb is typically about 10% too narrow.", "With spin–orbit coupling a gap in r²SCAN+rVV10 is usually too narrow, so it needn't be nearer the real one than the gap without."], "caution": "Some of these results are doubtful; see the notes after them.", "structure": {"cell": {"a": 5.82, "c": 17.342}, "sites": [["Cs", "2a", 0, 0, 0], ["K", "2a", 0, 0, 0.2733], ["Pb", "2a", 0, 0, 0.6347], ["Br", "2a", 0, 0, 0.4593], ["Br", "2a", 0, 0, 0.803], ["Br", "4b", 0, 0.5, 0.1462]], "relaxed_in": "r²SCAN+rVV10", "starting_structure": "a calculated one from the Alexandria database"}, "values": {"r²SCAN_gap_without_the_coupling_eV": 2.58, "r²SCAN_gap_with_the_coupling_eV": 1.71, "valence_top_at": "near k = (0.49, 0.49, 0.01)", "conduction_bottom_at": "near k = (0.49, 0.49, 0.01)", "valence_spin_splitting_meV": 15, "valence_spin_splitting_coefficient_α_eV_Å": 0.49, "conduction_spin_splitting_meV": 30, "conduction_spin_splitting_coefficient_α_eV_Å": 0.95}, "ground_state": {"method": "r²SCAN+rVV10", "program": "dft", "energy_above_hull_meV_per_atom": 86, "magnetic_order": "none"}, "notes_on_the_results": {"notes": ["r²SCAN's gap with the coupling, 1.71 eV, is well under HSE06's, 2.87, which can make the spin splittings many times too large.", "Without the coupling, the conduction edge at the zone-boundary point k = (0.5, 0.5, 0) has three levels within 1.27 eV. With it, the second pair of levels there lies 1.34 eV higher than the first, and the third 2.21 eV higher. The closest fit to one threefold level has a split-off energy of 1.54 eV. That doesn't count as a value, since levels so far apart may be unrelated, and fit by chance.", "Without the coupling, the valence edge isn't a threefold level that lies clear of the other bands, so it gets no split-off energy.", "Spins at the valence edge: the band's two branches lie 15 meV apart. The edge lies 0.016 Å⁻¹ from the zone-boundary point k = (0.5, 0.5, 0), where time reversal makes them meet, and 3.2 meV higher than the band there. Near that point they part by 2αk, with a linear coefficient α of 0.49 eV Å along [1 1 0], 0.44 along [1 −1 0], and next to nothing at right angles to both. The spins circle round the point at right angles to k, in Rashba's pattern. Their component along any one axis makes up at most 56% of their squared length, with each direction of k weighted by its splitting squared. The points that are equivalent to it, or nearly, have other axes, and over them all the share is 50%. Rashba's pattern makes up 100% of the spins' squared length, with the same weights.", "Spins at the conduction edge: the band's two branches lie 30 meV apart. The edge lies 0.016 Å⁻¹ from the zone-boundary point k = (0.5, 0.5, 0), where time reversal makes them meet, and 9.2 meV lower than the band there. Near that point they part by 2αk, with a linear coefficient α of 0.95 eV Å along [1 1 0], 0.89 along [1 −1 0], and next to nothing at right angles to both. The spins mix Rashba's pattern with Dresselhaus's. Their component along any one axis makes up at most 89% of their squared length, with each direction of k weighted by its splitting squared. The points that are equivalent to it, or nearly, have other axes, and over them all the share is 50%. Rashba's pattern makes up 82% of the spins' squared length, with the same weights."]}, "run_times": {"this_property": ["r²SCAN single point, 2 runs (7 atoms): 11 s (32 k-points) and 14 s (147 k-points) on 4 vCPUs (Intel Xeon).", "r²SCAN single point with band energies, 2 runs (7 atoms, 32 k-points): 17 s (bands at 14 k-points) and 26 s (bands at 41 k-points) on 4 vCPUs (Intel Xeon).", "r²SCAN+SOC single point with band energies (7 atoms, 32 k-points, with a search for the band edges over many further k-points): 25 s on 16 vCPUs (Intel Xeon).", "Together these used 11 vCPU-minutes."]}}